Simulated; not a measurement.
{"material": "amorphous SiO₂/largely crystalline HfO₂ with an oxide layer of 75% Th and 25% Mo", "family": "dipole layers between amorphous silica and largely crystalline hafnia", "design": {"dopant": "Mo", "codopant": "Th", "share": 75}, "added_cations_1e14_per_cm2": {"Mo": 1.81, "Th": 5.44}, "method": "Learned potentials made this structure. NEP89 quenched the two films, and PET-MAD relaxed them, and then, with every mass set to 25 u, melted the middle of the stack at 5000 K, held it at 3200 K for 4.5 ps, cooled it to 1400 K in 9 ps and then to 100 K, and relaxed it. r²SCAN at 500 eV (PAW, Γ point, dipole correction) then relaxed it for up to 12 steps, towards 0.12 eV/Å. Atoms tagged 0 stayed where the potentials put them, and those tagged 2 moved as one body. The undoped stacks' and crystalline oxides' values were calculated beforehand in the DFT code, with the same PAW files. A threshold shift is the vacuum step of a blank, which is the same stack with a layer of HfO₂, less this stack's.", "check_against_measurements": "This method missed its check: for six elements, differences between mean shifts were 0.32 V off, where 0.25 was allowed and predicting no change gives 0.44. That supports a large change's direction, and not its size. The other quantities are unchecked. No measured shift was compared for Mo. No measured shift was compared for Th.", "limits": "There is no silicon channel, gate metal or fixed charge, and the layer was put at the interface by hand. The potentials have no explicit long-range electrostatics. PET-MAD's energies favour large dipoles more than r²SCAN's do, so it probably exaggerates differences between layers. The slab's free faces can set its gap. The melt's height is fixed by an assumed volume for each oxide, which the added thickness mostly repeats.", "note": "This is one small glass. Its step scatters from glass to glass by 0.6 to 1.2 V, depending on the layer, so only the mean of many is a prediction. A state's shares are as the DFT code divides it among the atoms, and another division would give other shares.", "zero_of_the_shifts": "The blank only adds HfO₂ to HfO₂, which should shift nothing, yet its vacuum step lies 0.26 ± 0.05 V from that of the stack with no layer, for an unknown cause. So the zero of these shifts is unsure by about that much, and those from the blank were mostly more negative than the measured ones.", "threshold_shift_of_all_cells_V": {"mean": -0.302, "standard_error": 0.068, "cells": 125, "mean_from_the_stack_with_no_layer": -0.033}, "r2SCAN": {"vacuum_step_hafnia_less_silica_eV": -0.902, "slab_gap_eV": 3.049, "highest_filled_state_shares": {"O": 0.95, "Si": 0.0, "Hf": 0.04, "Th": 0.0, "Mo": 0.0}, "lowest_empty_state_shares": {"O": 0.4, "Si": 0.02, "Hf": 0.0, "Th": 0.02, "Mo": 0.56}, "threshold_shift_V": -0.467, "largest_force_left_eV_per_angstrom": 1.002, "dopants": {"Mo": {"effective_coordination_number": 3.66, "oxygen_bond_angstrom": 1.774, "share_of_its_oxygens_on_Si": 0.25, "share_of_its_oxygens_on_Hf": 0.0}, "Th": {"effective_coordination_number": 6.37, "oxygen_bond_angstrom": 2.368, "share_of_its_oxygens_on_Si": 0.2, "share_of_its_oxygens_on_Hf": 0.63}}, "Si_O_Si_bridges": 42, "oxygens_on_one_Si": 12, "O_O_bonds": 0}, "structure_from_the_learned_potentials": {"cell_angstrom": [10.5, 10.5, 30.0], "elements": "O O Si O O O O Si Si O O Si O O O Si O O Si Si Si O O Si O O O Si O O Si Si O O O O O Si Si O O O Si Si O O Si O O Si O O O O O O O O O Si O Si Si O O O O Si Si O O Si Hf O O O Hf Hf O O O Hf O Hf O Hf Hf O O Hf Hf O O O O Hf O O O O Hf Hf O Hf Hf O O O O O O O O O Hf Hf Hf Hf O O O O O Hf O O Hf O O O O Hf O O O Hf Hf O O O Hf O O O O O O O O Th Th O O Mo Th O O O O Mo O O Th Th O Th O O O O", "tags": "10001011101011000110110111110011001110110101000100010101111001010000100011221212111121222222212221121212211211221112122212211111111212221122122111111111111111111111111111", "positions_angstrom": [[7.04, 3.081, 10.677], [0.514, 7.755, 8.041], [7.578, 5.099, 6.08], [5.448, 2.96, 7.434], [7.497, 10.395, 11.002], [6.96, 9.418, 5.863], [8.549, 5.087, 11.41], [8.355, 3.438, 11.55], [2.592, 0.556, 9.481], [1.35, 4.02, 5.496], [8.615, 7.757, 11.391], [0.034, 3.964, 6.48], [1.216, 1.39, 9.759], [4.236, 5.752, 17.027], [3.249, 5.728, 5.726], [6.077, 6.374, 8.334], [7.47, 6.648, 5.506], [9.559, 6.29, 9.394], [10.151, 1.136, 10.127], [3.808, 7.034, 6.49], [5.471, 2.982, 11.037], [10.034, 10.183, 10.947], [5.039, 7.69, 5.661], [7.018, 8.476, 15.179], [2.711, 4.773, 12.022], [8.12, 8.989, 9.242], [3.479, 3.534, 14.377], [3.881, 4.485, 13.137], [6.71, 7.757, 7.767], [0.316, 5.029, 7.672], [6.808, 9.966, 9.52], [0.524, 7.117, 13.689], [4.504, 6.445, 7.864], [2.979, 3.756, 7.567], [8.121, 9.45, 14.336], [3.069, 0.03, 10.924], [8.107, 3.399, 13.151], [4.164, 3.02, 8.391], [8.344, 6.39, 10.434], [6.346, 7.597, 14.011], [4.05, 3.232, 5.243], [1.711, 6.072, 9.831], [5.555, 2.891, 5.828], [8.692, 9.267, 10.754], [9.461, 0.794, 8.674], [3.743, 1.508, 8.799], [9.966, 0.881, 7.144], [5.322, 9.574, 10.033], [0.534, 10.145, 6.832], [2.902, 4.169, 5.976], [2.411, 9.718, 8.571], [6.767, 6.35, 9.859], [6.595, 4.036, 5.316], [5.162, 3.839, 12.364], [0.008, 2.388, 6.868], [5.16, 1.434, 11.33], [4.813, 9.608, 12.672], [3.147, 7.35, 11.855], [10.18, 1.025, 14.145], [0.559, 6.25, 8.682], [9.084, 4.483, 5.914], [4.64, 10.396, 11.301], [1.488, 8.949, 7.486], [4.623, 3.665, 9.807], [8.576, 0.774, 6.334], [6.12, 1.372, 5.653], [6.996, 5.216, 7.615], [7.029, 0.372, 6.589], [2.12, 6.182, 11.436], [2.605, 8.134, 6.6], [6.599, 0.377, 8.213], [6.583, 7.89, 6.142], [2.775, 6.96, 16.392], [2.994, 9.002, 21.108], [6.519, 5.504, 24.749], [1.6, 0.256, 22.943], [4.324, 3.752, 20.515], [2.711, 9.003, 23.225], [0.157, 2.038, 20.593], [9.377, 3.754, 22.744], [7.992, 3.721, 19.15], [1.649, 5.515, 19.415], [6.482, 4.409, 16.07], [9.455, 3.834, 20.589], [4.077, 2.006, 24.713], [4.361, 7.818, 13.44], [0.125, 0.253, 24.33], [4.13, 0.257, 22.749], [9.326, 2.006, 24.704], [2.714, 2.006, 23.234], [7.961, 5.503, 23.221], [9.324, 5.509, 24.7], [6.52, 8.999, 24.749], [3.674, 1.426, 16.916], [1.268, 2.004, 24.757], [5.376, 0.25, 24.334], [4.128, 3.753, 22.75], [1.773, 6.852, 14.661], [8.167, 0.272, 19.192], [6.846, 3.751, 22.942], [4.417, 7.223, 20.584], [5.374, 7.251, 24.327], [3.871, 8.369, 15.309], [5.375, 3.752, 24.335], [7.963, 2.003, 23.227], [8.265, 5.561, 21.079], [6.268, 9.537, 16.12], [1.597, 3.754, 22.944], [1.599, 3.183, 16.728], [3.022, 5.424, 21.09], [9.375, 7.253, 22.738], [6.847, 0.252, 22.94], [2.955, 3.91, 18.992], [1.232, 5.824, 17.191], [6.951, 1.986, 19.456], [0.122, 3.754, 24.332], [6.947, 9.062, 19.471], [2.711, 5.506, 23.227], [1.267, 5.506, 24.751], [9.379, 0.258, 22.742], [8.203, 2.029, 21.098], [4.125, 7.251, 22.743], [6.52, 2.0, 24.753], [4.356, 0.254, 20.679], [5.525, 2.018, 20.855], [0.272, 5.495, 20.878], [9.645, 0.243, 20.608], [3.004, 1.97, 20.93], [9.6, 2.293, 17.172], [5.462, 5.484, 20.26], [3.08, 10.468, 19.1], [0.122, 7.253, 24.324], [8.2, 8.945, 21.083], [1.594, 7.254, 22.932], [4.077, 9.002, 24.7], [7.961, 9.002, 23.219], [9.5, 7.21, 20.676], [0.368, 7.284, 19.092], [6.845, 7.253, 22.932], [1.269, 9.0, 24.749], [1.69, 8.912, 19.492], [9.326, 9.004, 24.695], [4.075, 5.506, 24.705], [10.206, 9.556, 16.168], [8.283, 7.455, 18.906], [5.5, 3.354, 18.618], [5.577, 7.712, 18.732], [5.532, 9.009, 20.925], [0.24, 3.998, 18.854], [7.906, 5.106, 14.542], [4.293, 9.875, 17.088], [0.438, 8.793, 13.482], [2.164, 8.625, 17.343], [10.379, 3.752, 16.751], [4.134, 3.565, 16.473], [0.699, 6.45, 12.241], [0.456, 10.493, 18.968], [8.971, 5.211, 17.029], [9.677, 6.742, 14.522], [9.875, 9.912, 14.483], [5.68, 0.211, 18.945], [7.672, 7.332, 16.165], [9.853, 7.293, 17.025], [1.66, 1.904, 18.873], [9.972, 4.022, 15.05], [6.674, 5.506, 18.215], [2.928, 7.159, 19.25], [0.221, 8.974, 20.945], [4.437, 5.836, 13.817], [9.525, 2.43, 10.93]]}, "structure_after_r2SCAN": {"cell_angstrom": [10.5, 10.5, 30.0], "elements": "O O Si O O O O Si Si O O Si O O O Si O O Si Si Si O O Si O O O Si O O Si Si O O O O O Si Si O O O Si Si O O Si O O Si O O O O O O O O O Si O Si Si O O O O Si Si O O Si Hf O O O Hf Hf O O O Hf O Hf O Hf Hf O O Hf Hf O O O O Hf O O O O Hf Hf O Hf Hf O O O O O O O O O Hf Hf Hf Hf O O O O O Hf O O Hf O O O O Hf O O O Hf Hf O O O Hf O O O O O O O O Th Th O O Mo Th O O O O Mo O O Th Th O Th O O O O", "tags": "10001011101011000110110111110011001110110101000100010101111001010000100011221212111121222222212221121212211211221112122212211111111212221122122111111111111111111111111111", "positions_angstrom": [[7.028, 3.07, 10.54], [0.514, 7.755, 8.041], [7.578, 5.099, 6.08], [5.448, 2.96, 7.434], [7.499, 10.382, 10.997], [6.96, 9.418, 5.863], [8.498, 5.029, 11.431], [8.346, 3.349, 11.437], [2.611, 0.548, 9.482], [1.35, 4.02, 5.496], [8.613, 7.736, 11.346], [0.034, 3.964, 6.48], [1.234, 1.372, 9.738], [4.233, 5.258, 16.714], [3.249, 5.728, 5.726], [6.077, 6.374, 8.334], [7.47, 6.648, 5.506], [9.593, 6.247, 9.444], [10.178, 1.112, 10.099], [3.808, 7.034, 6.49], [5.485, 3.063, 11.027], [10.033, 10.163, 10.913], [5.039, 7.69, 5.661], [7.221, 8.332, 14.8], [2.743, 4.572, 11.853], [8.118, 8.995, 9.215], [3.646, 3.18, 14.104], [3.832, 4.36, 13.064], [6.71, 7.757, 7.767], [0.316, 5.029, 7.672], [6.812, 9.972, 9.514], [0.356, 7.002, 13.315], [4.504, 6.445, 7.864], [2.979, 3.756, 7.567], [8.221, 9.357, 13.911], [3.086, 0.054, 10.938], [8.087, 3.106, 12.998], [4.164, 3.02, 8.391], [8.342, 6.348, 10.444], [6.523, 7.256, 13.762], [4.05, 3.232, 5.243], [1.832, 5.989, 9.653], [5.555, 2.891, 5.828], [8.688, 9.252, 10.727], [9.461, 0.794, 8.674], [3.743, 1.508, 8.799], [9.966, 0.881, 7.144], [5.314, 9.64, 10.021], [0.534, 10.145, 6.832], [2.902, 4.169, 5.976], [2.411, 9.718, 8.571], [6.766, 6.338, 9.862], [6.595, 4.036, 5.316], [5.269, 4.092, 12.281], [0.008, 2.388, 6.868], [5.134, 1.527, 11.396], [4.874, 9.579, 12.621], [3.395, 7.097, 11.594], [10.326, 0.935, 13.793], [0.559, 6.25, 8.682], [9.084, 4.483, 5.914], [4.66, 10.462, 11.306], [1.488, 8.949, 7.486], [4.608, 3.693, 9.793], [8.576, 0.774, 6.334], [6.12, 1.372, 5.653], [6.996, 5.216, 7.615], [7.029, 0.372, 6.589], [2.261, 6.006, 11.24], [2.605, 8.134, 6.6], [6.599, 0.377, 8.213], [6.583, 7.89, 6.142], [2.938, 6.421, 15.799], [3.205, 8.467, 20.722], [6.719, 4.934, 24.332], [1.8, -0.314, 22.526], [4.511, 3.163, 20.135], [2.911, 8.433, 22.808], [0.355, 1.482, 20.157], [9.577, 3.185, 22.328], [8.283, 3.071, 18.721], [1.881, 4.985, 18.984], [6.615, 4.172, 15.891], [9.717, 3.261, 20.164], [4.277, 1.436, 24.296], [4.605, 7.672, 13.115], [0.325, -0.317, 23.913], [4.33, -0.313, 22.332], [9.526, 1.436, 24.288], [2.914, 1.436, 22.817], [8.161, 4.934, 22.804], [9.524, 4.939, 24.284], [6.721, 8.429, 24.333], [3.718, 1.005, 16.659], [1.468, 1.434, 24.34], [5.576, -0.319, 23.917], [4.328, 3.183, 22.333], [1.278, 6.752, 14.603], [8.366, -0.294, 18.748], [7.047, 3.182, 22.525], [4.636, 6.662, 20.2], [5.574, 6.681, 23.91], [3.835, 8.098, 14.86], [5.575, 3.182, 23.918], [8.163, 1.433, 22.81], [8.445, 5.0, 20.57], [6.232, 9.363, 15.531], [1.798, 3.184, 22.527], [1.827, 2.759, 16.27], [3.204, 4.833, 20.681], [9.575, 6.683, 22.321], [7.047, -0.317, 22.523], [3.168, 3.337, 18.572], [1.428, 5.318, 16.782], [7.152, 1.399, 19.067], [0.322, 3.184, 23.916], [7.156, 8.498, 19.07], [2.911, 4.936, 22.81], [1.467, 4.937, 24.334], [9.579, -0.312, 22.325], [8.402, 1.435, 20.689], [4.325, 6.682, 22.326], [6.72, 1.43, 24.336], [4.541, -0.304, 20.272], [5.731, 1.43, 20.476], [0.484, 4.946, 20.462], [9.84, -0.323, 20.187], [3.193, 1.42, 20.514], [9.744, 2.067, 16.537], [5.662, 4.892, 19.978], [3.236, 9.934, 18.71], [0.322, 6.684, 23.908], [8.403, 8.414, 20.677], [1.794, 6.684, 22.516], [4.278, 8.432, 24.283], [8.161, 8.433, 22.802], [9.731, 6.663, 20.258], [0.585, 6.744, 18.683], [7.045, 6.683, 22.515], [1.469, 8.431, 24.333], [1.898, 8.358, 19.116], [9.526, 8.435, 24.278], [4.276, 4.937, 24.288], [10.413, 9.37, 15.733], [8.534, 6.958, 18.542], [5.74, 2.823, 18.29], [5.854, 7.046, 18.431], [5.737, 8.477, 20.518], [0.473, 3.463, 18.436], [8.044, 4.844, 14.348], [4.36, 9.453, 16.689], [0.419, 8.642, 13.024], [2.326, 8.021, 16.967], [10.676, 3.477, 16.251], [4.385, 3.131, 16.235], [0.824, 6.301, 11.958], [0.626, 9.93, 18.556], [9.175, 4.968, 16.6], [9.432, 6.619, 13.943], [9.987, 9.822, 14.101], [5.856, -0.354, 18.517], [7.988, 7.473, 15.936], [10.182, 7.024, 16.576], [1.824, 1.383, 18.411], [10.293, 3.931, 14.58], [7.066, 4.967, 18.11], [3.127, 6.647, 18.935], [0.431, 8.418, 20.565], [3.896, 5.752, 13.957], [9.551, 2.433, 10.814]]}, "run_times": ["melt and quench of 2 cells with the learned potential PET-MAD, 64 runs (170 atoms): 2,316 to 6,025 s each on 4 vCPUs (AMD EPYC, Intel Xeon).", "r²SCAN relaxation, 127 runs (170 atoms): 137 to 1,621 s each on 16 vCPUs (AMD EPYC, Intel Xeon).", "HSE06 single point, 4 runs (170 atoms): 528 to 2,302 s each on 16 vCPUs (AMD EPYC, Intel Xeon)."]}